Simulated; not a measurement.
{"formula": "Ag2GaAlS4", "space_group": "I-4", "property": "refractive index and optical absorption", "method": {"name": "r²SCAN by independent particles, moved to HSE06's gap, without excitons, local fields, phonons or spin–orbit coupling", "program": "dft", "known_error": "In our tests on 54 crystals with direct gaps over 1.2 eV, it missed the refractive index measured below the gap by 3% on average, while Abbe numbers were about a quarter too high, and absorption near the edge was often only half the measured."}, "notes": ["The onsets share the error of HSE06's gap. In our tests on 80 compounds of Cu or Ag, HSE06 missed the measured gap by 0.35 eV on average, and was usually too narrow.", "The remaining notes are on the crystal's structure and ground state.", "r²SCAN puts Cu's and Ag's filled d levels too high, so such a compound's gap is typically 0.6 to 1.1 eV too narrow, and can close."], "values": {"refractive_index_at_long_wavelengths": 2.34, "electronic_permittivity": 5.49, "refractive_index_at_589_nm": 2.46, "refractive_index_at_589_nm_by_polarisation": {"across c": 2.48, "along c": 2.43}, "birefringence_at_long_wavelengths": 0.055, "birefringence_at_589_nm": 0.056, "abbe_number": null, "onset_of_direct_absorption_at_1_per_μm_eV": 2.87, "onset_above_band_gap_eV": 0.16, "onset_of_direct_absorption_at_10_per_μm_eV": 3.94, "direct_absorption_at_589_nm_per_μm": 0, "efficiency_of_an_ideal_solar_cell_0.5_μm_thick_by_direct_absorption_percent": 6.4}, "structure": {"cell": {"a": 5.746, "c": 10.355}, "sites": [["Ag", "2a", 0, 0, 0], ["Ag", "2c", 0, 0.5, 0.25], ["Ga", "2b", 0, 0, 0.5], ["Al", "2d", 0, 0.5, 0.75], ["S", "8g", 0.2077, 0.2514, 0.6262]], "relaxed_in": "r²SCAN", "starting_structure": "a calculated one from the Open Quantum Materials Database"}, "ground_state": {"method": "r²SCAN", "program": "dft", "energy_above_hull_meV_per_atom": 1, "magnetic_order": "none"}, "notes_on_the_results": {"notes": ["Every transition is moved up by 0.67 eV, which makes the least direct gap 2.71 eV, as in HSE06. That is also its band gap.", "The transition across r²SCAN's least direct gap, at Γ, is allowed: its Kane energy 2|p|²/m is 2.0 eV, as a mean over polarisations (0.00 across c and 5.9 along c).", "Some polarisation reaches 1 per μm at 2.73 eV, and at 3.00 eV all of them do, a spread of 0.27 eV. By axis, it is first reached at 3.00 eV across c and 2.73 eV along c.", "Up to 10 eV, the mean ε₂, smoothed, has peaks of 4.1 at 4.3 eV, 7.5 at 6.4 eV, 8.5 at 7.3 eV and 8.2 at 8.5 eV.", "The mean index rises by 0.1091 from 656 to 486 nm, for an Abbe number of 13.4, which doesn't count, since the crystal absorbs at or near those wavelengths.", "Sunlight (AM1.5G) offers 3.9 mA/cm² above the band gap of 2.71 eV, of which a film 500 nm thick on a mirror, with no reflection at its front, absorbs 2.9. With only the radiative loss of a perfect absorber with that gap, a film's efficiency would be 6.4%."]}, "run_times": {"this_property": ["HSE06 single point with band energies (8 atoms, 4×4×4 k-mesh, bands at 2 k-points): 32 s on 16 vCPUs (AMD EPYC).", "r²SCAN single point with independent-particle optics, 2 runs (8 atoms, 5×5×5 k-mesh): 8 s (1 k-point for the optics, 14 empty bands) and 2.8 min (33 empty bands) on 4 vCPUs.", "Together these used 20 vCPU-minutes."]}}